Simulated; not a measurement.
{"formula": "La2Cu2O5", "space_group": "C2/c", "property": "electric field gradients and quadrupole couplings", "method": {"name": "r²SCAN+U (U = 3 eV on Cu)", "program": "dft", "known_error": "In our tests on 74 crystals, none a known magnet or with a U, 83 quadrupole couplings lay typically 10% from the measured ones, but small ones can be far off, and in four salts with nearly degenerate d orbitals Fe's Mössbauer splittings were mostly 1.6 to 3 times too large."}, "notes": ["The gradients are for atoms at rest. Vzz is the tensor's principal value of largest size. A coupling is the size of eQVzz/h, for the isotope's tabulated quadrupole moment Q (Stone, IAEA, INDC(NDS)-0833, 2021). A site's number counts its element's sites in the structure's order.", "The gradients are those of the magnetic state, whose order, uneven filling of the orbitals or slight distortion can give a site a gradient or an asymmetry that the structure's symmetry forbids. Where it makes a site's atoms differ, the largest is given. An NQR line leaves out the hyperfine field of that order, which would split it.", "The remaining notes are on the crystal's structure and ground state.", "A real form can lie above another if it is made at high pressure or temperature. DFT can also misrank two forms, as r²SCAN puts rutile above anatase, and hcp Co above bcc.", "In our tests on ten oxides and oxychlorides of divalent Cu, the gap in r²SCAN with a U missed measured ones by 0.4 eV on average, and was from 1.0 too narrow to 0.4 too wide.", "r²SCAN+U can choose the wrong magnetic order, or give one to a crystal that really has none."], "caution": "Some of these results are doubtful; see the notes after them.", "structure": {"cell": {"a": 13.862, "b": 3.757, "c": 27.561, "beta": 102.8}, "sites": [["La", "8f", 0.1238, 0.2429, 0.402], ["La", "8f", 0.1369, 0.2732, 0.2683], ["La", "8f", 0.1534, 0.2903, 0.1354], ["Cu", "8f", 0.007, 0.2311, 0.6807], ["Cu", "8f", 0.0138, 0.2549, 0.5392], ["Cu", "8f", 0.1846, 0.127, 0.0289], ["O", "4e", 0, 0.7691, 0.25], ["O", "8f", 0.0076, 0.2696, 0.1808], ["O", "8f", 0.0118, 0.2437, 0.6097], ["O", "8f", 0.0409, 0.2439, 0.0347], ["O", "8f", 0.1723, 0.2776, 0.9615], ["O", "8f", 0.1718, 0.199, 0.8379], ["O", "8f", 0.1874, 0.212, 0.7082], ["O", "8f", 0.2024, 0.189, 0.586]], "relaxed_in": "r²SCAN+U (U = 3 eV on Cu)", "starting_structure": "a calculated one from the Materials Project"}, "values": {"sites": {"La1": {"Vzz_1e21_V_per_m2": 17.5, "asymmetry": 0.8, "isotope": "139La", "quadrupole_coupling_size_MHz": 87.2, "highest_NQR_line_MHz": 17.4}, "La2": {"Vzz_1e21_V_per_m2": -12.9, "asymmetry": 0.45, "isotope": "139La", "quadrupole_coupling_size_MHz": 64.3, "highest_NQR_line_MHz": 13.5}, "La3": {"Vzz_1e21_V_per_m2": -13.9, "asymmetry": 0.71, "isotope": "139La", "quadrupole_coupling_size_MHz": 69.0, "highest_NQR_line_MHz": 14.0}, "Cu1": {"Vzz_1e21_V_per_m2": -12.8, "asymmetry": 0.04, "Vzz_axis": "at 90° to its shortest bond (to O)", "isotope": "63Cu", "quadrupole_coupling_size_MHz": 68.3, "highest_NQR_line_MHz": 34.2}, "Cu2": {"Vzz_1e21_V_per_m2": -11.9, "asymmetry": 0.06, "Vzz_axis": "along a", "isotope": "63Cu", "quadrupole_coupling_size_MHz": 63.5, "highest_NQR_line_MHz": 31.7}, "Cu3": {"Vzz_1e21_V_per_m2": -9.45, "asymmetry": 0.32, "Vzz_axis": "at 80° to its shortest bond (to O)", "isotope": "63Cu", "quadrupole_coupling_size_MHz": 50.3, "highest_NQR_line_MHz": 25.6}, "O1": {"Vzz_1e21_V_per_m2": 7.79, "asymmetry": 0.35, "isotope": "17O", "quadrupole_coupling_size_MHz": 4.82, "highest_NQR_line_MHz": 1.41}, "O2": {"Vzz_1e21_V_per_m2": 7.87, "asymmetry": 0.41, "isotope": "17O", "quadrupole_coupling_size_MHz": 4.87, "highest_NQR_line_MHz": 1.42}, "O3": {"Vzz_1e21_V_per_m2": 8.54, "asymmetry": 0.15, "isotope": "17O", "quadrupole_coupling_size_MHz": 5.29, "highest_NQR_line_MHz": 1.58}, "O4": {"Vzz_1e21_V_per_m2": 3.94, "asymmetry": 0.53, "isotope": "17O", "quadrupole_coupling_size_MHz": 2.44, "highest_NQR_line_MHz": 0.696}, "O5": {"Vzz_1e21_V_per_m2": -5.08, "asymmetry": 0.42, "isotope": "17O", "quadrupole_coupling_size_MHz": 3.15, "highest_NQR_line_MHz": 0.913}, "O6": {"Vzz_1e21_V_per_m2": -2.01, "asymmetry": 0.18, "isotope": "17O", "quadrupole_coupling_size_MHz": 1.24, "highest_NQR_line_MHz": 0.37}, "O7": {"Vzz_1e21_V_per_m2": -1.77, "asymmetry": 0.36, "isotope": "17O", "quadrupole_coupling_size_MHz": 1.1, "highest_NQR_line_MHz": 0.321}, "O8": {"Vzz_1e21_V_per_m2": 6.42, "asymmetry": 0.43, "isotope": "17O", "quadrupole_coupling_size_MHz": 3.98, "highest_NQR_line_MHz": 1.15}}}, "ground_state": {"method": "r²SCAN+U", "program": "dft", "energy_above_hull_meV_per_atom": 27, "magnetic_order": "antiferromagnetic"}, "notes_on_the_results": {"notes": ["By Löwdin's projections, Cu1's d orbitals hold 9.31 electrons, and dxy + dx²−y² − (dxz + dyz)/2 − dz² is −0.58, with z along the axis of Vzz; Cu2's d orbitals hold 9.31 electrons, and dxy + dx²−y² − (dxz + dyz)/2 − dz² is −0.59, with z along the axis of Vzz; Cu3's d orbitals hold 9.32 electrons, and dxy + dx²−y² − (dxz + dyz)/2 − dz² is −0.57, with z along the axis of Vzz. These counts move charge from anions to cations, so they compare only between sites with like neighbours, and to about 0.03 electron. A positive imbalance makes Vzz more positive, but uneven p orbitals, which aren't counted, often outweigh it.", "Where the asymmetry is near 1, Vzz's sign and axis say little.", "The remaining notes are on the crystal's structure and ground state.", "Another structure of this formula, a measured one (COD 2005541) in space group Pbam, lies 9 meV per atom below the crystal.", "The electrons with a U may settle in several states, and this is the lowest that a search found in this cell."]}, "run_times": {"this_property": ["r²SCAN+U single point with electric field gradients (108 atoms, 36 k-points, spin-polarised): 7.5 min on 32 vCPUs (AMD EPYC).", "r²SCAN+U single point (108 atoms, 36 k-points, spin-polarised): 8.5 min on 32 vCPUs (AMD EPYC).", "Together these used 8.5 vCPU-hours."]}}